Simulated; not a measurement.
{"property": "capture of carriers at a defect's level", "host": "tetragonal SrTiO₃", "formula": "SrTiO3", "space_group": "I4/mcm", "defect": "Ni on a site of Ti", "symbol": "Ni_Ti", "level": "(0/-1)", "series": ["Capture at the levels of Ni_Ti in tetragonal SrTiO₃", "Capture at the (0/-1) level of Ni_Ti in tetragonal SrTiO₃, alone and with a neighbouring defect", "Capture at the (0/-1) level of defects on a site of Ti in tetragonal SrTiO₃", "Capture at the (0/-1) level of Ni on a cation's site, in several hosts"], "method": "Every value is calculated by DFT, and not measured, in our plane-wave PAW DFT code. Each is under its method's name: the screened hybrid HSE06; DD-r²SCAN, which is r²SCAN with a share of 1/ε∞ = 0.177 of unscreened exact exchange; the middle-range hybrid HISS; or plain r²SCAN, whose gap is too narrow. The cell has 130 sites, on r²SCAN's lattice, with one mean-value k-point and smooth cutoffs centred on 510 eV (HSE06 and HISS) and 540 eV (DD-r²SCAN and r²SCAN). Each charge's start came from a search of many sites, shapes and spins in r²SCAN and HSE06. HSE06 relaxed those starts. To find two states that a downhill path joins, one charge's structure is then given the other charge and relaxed. Each method relaxed both states at those spins, and followed each along the line through the minima, with closed shells kept unpolarised. Lower electronic states were searched for at both minima's structures, and not at the other points. The points take a looser SCF tolerance than the default, which moved a test's energy by under 0.2 meV. Where the carrier leaves its orbital on the defect, the difference of the two curves is extended as a straight line. Levels have Kumagai and Oba's correction (Phys. Rev. B 89, 195205), and count from that method's own band edges. The ions beyond the cell are added, as a second vibration that a point charge displaces, to the relaxation energies, Huang–Rhys factors, light, barriers and cross-sections. Cross-sections follow Alkauskas, Yan and Van de Walle (Phys. Rev. B 90, 075202), on each method's anharmonic curves. All take HSE06's electron–phonon coupling with the bands within 26 meV of the edge, uncorrected for the cell's charge, and a point charge's Sommerfeld factor at HSE06's harmonic mean mass. That analysis is by our own code. There is no spin–orbit coupling, dispersion term, vibrational entropy or narrowing of the gap by vibrations.", "lab_check": {"result": "This kind missed most of the marks that were set before it was compared with measurements. Only its levels passed. The figures are HSE06's, mostly for Si, Ge and GaN, and no gate oxide or silicon nitride was checked.", "levels": "Passed in HSE06 and DD-r²SCAN, and missed in the other two. 55 of 57 were found, and missed by 0.13 eV on average (10% of the gap), and by up to 0.67. DD-r²SCAN's missed by 0.13, HISS's by 0.18 and r²SCAN's by 0.28. Differences within a host missed by 0.14 eV, which is 90% of their mean size, though those over 0.2 eV had the right sign in 93% of pairs. The only three in oxides (Ga₂O₃ and ZnO) were all about 0.4 eV too shallow (34 to 71% of their depth). HSE06's gaps of GaN and AlN are 8% too narrow, and the other hybrids' 5 to 16% too wide. Oxides' gaps may be further off.", "relaxation_energies": "Missed. 20 were too large by 0.17 eV on average (53% of the measured mean), as an offset and not a factor, and the other hybrids' were larger still. In GaN about 0.07 eV of that comes from how the measured ones are defined. Changes within a host were good to 28%, and those over 0.1 eV had the right sign in 96% of pairs. Ten phonon energies were 37% too low, largely as they leave out the ions beyond the cell.", "light": "Missed. All 16 energies were too low, by 0.45 eV on average (17%; DD-r²SCAN's missed by 12% and HISS's by 11%) and by up to 1.3 in ZnO, though changes over 0.2 eV within a host all had the right sign. Ten widths in GaN were within 11% on average, but their order was unreliable.", "cross_sections": "Missed badly. 30 of 44 got a value. The 16 that release under three times their relaxation energy were off by a median factor of 10, and by up to 10⁵. The other 14 were off by a median factor of about 6,000, and by up to 10¹⁰ or more, nearly all too low, as were all 7 at attractive centres.", "barriers": "Missed. The cross-sections' own had a value for only 11, which missed by 0.02 eV on average, or as much as their size. Of the 16 classical barriers on the curves, 8 were under 0.1 eV, and the rest were 0.12 to 2.3 eV. So a high barrier or a small cross-section here doesn't show that the real capture is slow."}, "known_error": "A random sample, of 69 levels of 25 defects, was repeated in HSE06 in a cell about twice as large, at one k-point. In gaps over 2 eV the levels moved by 0.3% of the gap on average, the relaxation energies by 1.5% of their mean and the barriers by 5% of theirs. In narrower gaps those were 1.3%, 7% and 27%, the last mostly in a few cases. Cross-sections typically moved under twofold, but at worst by over 10⁵ (in Ge). By the later, fuller set of those repeats, about one in nine distances between the minima, and one in seven Huang–Rhys factors, moved by 10% or more. Searching 26 crossings in all coordinates changed their barriers by about 20% of their mean, and lowered 5 by over 0.1 eV. In a small cell, VASP's HSE06 repeated 172 sums of the two relaxation energies to 0.3% of their mean in the wider gaps, and to 0.5% in the narrower. In one more it ended in another electronic state, and was 55% higher. A barrier that rests on an extended curve is rough. Searching 47 defects again, with three times the random moves, found a state that was over 0.1 eV lower at 5 of their 154 stable charges (3%), all in oxides.", "definitions": "Q is the mass-weighted distance along the straight line from the higher charge's minimum (x = 0) to the lower's (x = 1). A charge's relaxation energy is its energy at the other's structure above its own minimum. Its phonon energy is from the cell's curvature along Q about that minimum, and its Huang–Rhys factor counts the phonons in its relaxation. A barrier on the curves is the least classical energy at which the two states meet, with the carrier at its band's edge. Tunnelling or a crossing off the line can make a real activation energy far lower, and a repulsive centre's field adds to it. Marcus's is (released − λ)²/4λ, for the mean relaxation energy λ, where the two are within twofold. A capture is inverted if it releases more than the final charge's relaxation energy. Light's energies are vertical ones, between the level and that band's edge. They're given where they lie in the gap and both charges keep the carrier on the defect, and don't show that it glows. A width is at half height, for a Gaussian. It takes one vibration along the line for all those in the cell, and so is narrower than they would give wherever soft and stiff ones both take part. A cross-section is for direct capture by many phonons alone, into one final structure, and is the coefficient over √(3kT/m), with the density-of-states mass. It leaves out capture through excited or hydrogen-like states, other vibrations, Auger capture and light, so a real one can be far larger. The carrier is taken to be in its band, though many oxides trap holes by themselves. A host's atom between the sites, with an empty site beside it, has sometimes just swung aside by about 1 Å, with its bonds whole. A small v is a vacancy.", "notes_with_values_in_HSE06_unless_they_name_another_method": ["This host has a very soft polar vibration, so its values depend more than most on the cell and the lattice.", "Some of these results are doubtful; see the notes after them."], "band_gap_eV": {"HSE06": 3.35, "DD-r²SCAN": 3.75, "HISS": 4.06, "r²SCAN": 2.3}, "level_above_valence_band_eV": {"HSE06": 0.89, "DD-r²SCAN": 1.05, "HISS": 1.02, "r²SCAN": 0.82}, "distance_between_the_minima_u½Å": {"HSE06": 2.22, "DD-r²SCAN": 2.91, "HISS": 2.32, "r²SCAN": 1.85}, "longest_move_of_an_atom_Å": {"HSE06": 0.21, "DD-r²SCAN": 0.2, "HISS": 0.23, "r²SCAN": 0.13}, "part_of_each_relaxation_energy_from_ions_beyond_the_cell_eV": 0.31, "states": [{"charge": 0, "net_spin_μB": 0, "structure_in_HSE06": "One Ni lies on a 6-fold site of Ti, with 6 O at 1.86 to 1.93 Å.", "relaxation_energy_eV": {"HSE06": 1.13, "DD-r²SCAN": 1.14, "HISS": 1.27, "r²SCAN": 0.91}, "phonon_energy_meV": {"HSE06": 39, "DD-r²SCAN": 30, "HISS": 40, "r²SCAN": 39}, "Huang_Rhys_factor": {"HSE06": 25.0, "DD-r²SCAN": 32.0, "HISS": 27.0, "r²SCAN": 19.0}}, {"charge": -1, "net_spin_μB": 1, "structure_in_HSE06": "One Ni lies on a 6-fold site of Ti, with 6 O at 1.90 to 2.07 Å.", "relaxation_energy_eV": {"HSE06": 1.26, "DD-r²SCAN": 1.28, "HISS": 1.41, "r²SCAN": 1.03}, "phonon_energy_meV": {"HSE06": 44, "DD-r²SCAN": 34, "HISS": 46, "r²SCAN": 44}, "Huang_Rhys_factor": {"HSE06": 25.0, "DD-r²SCAN": 32.0, "HISS": 27.0, "r²SCAN": 20.0}}], "electron_capture": {"reaction": "Ni_Ti(0) + e⁻ → Ni_Ti(-1)", "centre": "neutral", "energy_released_eV": {"HSE06": 2.47, "DD-r²SCAN": 2.71, "HISS": 3.04, "r²SCAN": 1.48}, "barrier_rests_on_an_extended_curve_in": "HSE06, DD-r²SCAN, HISS and r²SCAN", "barrier_on_the_curves_eV": {"r²SCAN": 0.05}, "Marcus's_barrier_eV": {"HSE06": 0.34, "DD-r²SCAN": 0.46, "HISS": 0.54, "r²SCAN": 0.07}, "emitted_light_eV": {"HSE06": 1.2, "DD-r²SCAN": 1.43, "HISS": 1.63, "r²SCAN": 0.45}, "its_width_at_0_K_eV": {"DD-r²SCAN": 0.55}, "doubts_on_the_cross_section": "The coupling along the line is very weak, as it is where symmetry forbids it, so other vibrations, or a band just past the edge, may carry the capture. The coupling was taken at a minimum beyond the stretch over which the curves follow one orbital, so it may be another orbital's. The coupling is that of one of several orbitals of nearly the same energy, so the carrier's own may differ.", "direct_multiphonon_cross_section_at_300_K_cm²": {"HSE06": 9.8e-21, "DD-r²SCAN": 6.5e-22, "HISS": 1.9e-22, "r²SCAN": 8.7e-19}, "its_range_among_the_hybrids_in_decades": 1.7, "in_HSE06": {"coupling_eV_per_u½Å": 0.0033, "coupling_taken_at": "Ni_Ti(0)", "Sommerfeld_factor_at_300_K": 1.0, "coefficient_at_300_K_cm³_per_s": 1.1e-13, "cross_section_cm²": {"150 K": 3.7e-21, "450 K": 2.9e-20}, "its_activation_energy_near_300_K_eV": 0.06}}, "hole_capture": {"reaction": "Ni_Ti(-1) + h⁺ → Ni_Ti(0)", "centre": "attractive", "energy_released_eV": {"HSE06": 0.89, "DD-r²SCAN": 1.05, "HISS": 1.02, "r²SCAN": 0.82}, "barrier_on_the_curves_eV": {"HSE06": 0.02, "DD-r²SCAN": 0.0, "HISS": 0.01, "r²SCAN": 0.0}, "Marcus's_barrier_eV": {"HSE06": 0.02, "DD-r²SCAN": 0.01, "HISS": 0.02, "r²SCAN": 0.01}, "absorbed_light_that_frees_the_carrier_eV": {"HSE06": 2.15, "DD-r²SCAN": 2.32, "HISS": 2.43, "r²SCAN": 1.85}, "doubts_on_the_cross_section": "The coupling was taken at a minimum beyond the stretch over which the curves follow one orbital, so it may be another orbital's. The coupling is that of one of several orbitals of nearly the same energy, so the carrier's own may differ. An attractive centre often captures much faster through its hydrogen-like states.", "direct_multiphonon_cross_section_at_300_K_cm²": {"HSE06": 6.6e-16, "DD-r²SCAN": 1.8e-15, "HISS": 7.1e-16, "r²SCAN": 7.6e-16}, "its_range_among_the_hybrids_in_decades": 0.4, "in_HSE06": {"coupling_eV_per_u½Å": 0.0071, "coupling_taken_at": "Ni_Ti(0)", "Sommerfeld_factor_at_300_K": 1.3, "coefficient_at_300_K_cm³_per_s": 4.3e-09, "cross_section_cm²": {"150 K": 1.1e-15, "450 K": 4.8e-16}, "its_activation_energy_near_300_K_eV": -0.02}}, "agreement_between_methods": {"the_level_lies": {"in the gap's lower half": "HSE06, DD-r²SCAN, HISS and r²SCAN"}, "the_lower_barrier_on_the_curves_is": {"the hole's": "HSE06, DD-r²SCAN and HISS", "neither, within 0.05 eV or both too high": "r²SCAN"}, "the_electron's_capture_is": {"inverted": "HSE06, DD-r²SCAN, HISS and r²SCAN"}, "the_hole's_capture_is": {"not inverted": "HSE06, DD-r²SCAN, HISS and r²SCAN"}, "range_of_λ_among_the_hybrids_as_percent_of_its_mean": 11}, "atoms_in_HSE06": {"orbital_that_takes_the_carrier": "By Löwdin's projections at x = 0.5 and one k-point, which can make like atoms differ, it has 48% on Ni1 (mostly d), 15% on O1 (mostly p) and 11% on O6 (mostly p), and 3% on the half of the atoms that is furthest from the defect.", "bonds_and_near_distances_that_change_most_Å_from_0_to_-1": ["O1–Ti2 2.112 → 1.832", "O1–Ni1 1.860 → 2.055", "Ti2–O8 1.849 → 2.016", "Ti3–O8 2.082 → 1.924", "O6–Ni1 1.932 → 2.066", "Ti1–O6 1.929 → 1.812"], "columns": "atom | place at x = 0, in Å from the defect's middle | move to x = 1, in Å | moments at x = 0 and 1, in μB | Bader charges likewise", "nearest_atoms": ["Ni1 | 0.00 0.00 0.00 | -0.01 0.00 0.01 | 0.00 0.93 | 1.61 1.53", "O1 | 0.01 -0.04 1.86 | 0.01 -0.04 0.21 | 0.00 0.07 | -1.23 -1.30", "O2 | -1.34 -1.30 -0.05 | -0.04 -0.02 -0.01 | 0.00 -0.03 | -1.23 -1.28", "O3 | -1.29 1.36 0.01 | -0.02 0.03 0.04 | 0.00 -0.03 | -1.24 -1.28", "O4 | 1.34 -1.37 -0.04 | -0.01 -0.02 0.00 | 0.00 -0.02 | -1.25 -1.28", "O5 | 1.39 1.33 0.02 | 0.01 0.00 0.04 | 0.00 -0.01 | -1.25 -1.28", "O6 | 0.02 0.04 -1.93 | 0.00 0.05 -0.12 | 0.00 0.06 | -1.25 -1.29", "Sr1 | 2.69 0.00 -1.90 | 0.00 -0.01 -0.01 | 0.00 0.00 | 1.64 1.64", "Sr2 | -0.04 -2.71 -1.87 | 0.00 0.00 -0.02 | 0.00 0.00 | 1.64 1.64", "Sr3 | 2.66 -0.01 1.96 | 0.02 0.00 0.02 | 0.00 0.00 | 1.64 1.64", "Sr4 | -0.05 2.72 -1.89 | 0.00 0.00 0.00 | 0.00 0.00 | 1.64 1.64", "Sr5 | -2.74 0.00 -1.87 | -0.01 -0.01 -0.01 | 0.00 0.00 | 1.64 1.64", "Sr6 | -0.05 2.68 1.95 | 0.01 0.02 0.02 | 0.00 0.00 | 1.64 1.64", "Sr7 | -0.04 -2.69 1.95 | 0.00 -0.02 0.01 | 0.00 0.00 | 1.64 1.64", "Ti1 | -0.06 -0.01 -3.86 | 0.00 0.01 0.00 | 0.00 0.02 | 2.40 2.39", "Ti2 | -0.06 -0.01 3.97 | 0.00 0.00 -0.07 | 0.00 0.02 | 2.39 2.39", "O7 | -1.31 -1.41 3.92 | 0.00 -0.03 0.10 | 0.00 0.00 | -1.34 -1.35", "Ti3 | -0.06 -0.01 7.90 | -0.01 0.01 -0.07 | 0.00 0.00 | 2.40 2.40", "O8 | 0.02 0.06 5.82 | 0.03 0.02 0.09 | 0.00 0.00 | -1.33 -1.36"]}, "curves_in_HSE06": {"columns": "x | Q in u½Å | the cell's energy in eV above its own minimum, of Ni_Ti(0) | of Ni_Ti(-1). Brackets mark a point that the curve leaves out, as one charge's electrons are changing their state there or before it, and a dash one that wasn't obtained.", "points": ["-1.45 | -3.22 | 2.645 | –", "-1.12 | -2.49 | 1.439 | –", "-0.78 | -1.73 | 0.634 | –", "-0.41 | -0.91 | 0.160 | (1.485)", "0.00 | 0.00 | 0.000 | (0.951)", "0.25 | 0.56 | 0.053 | 0.553", "0.50 | 1.11 | 0.208 | 0.255", "0.75 | 1.67 | 0.461 | 0.067", "1.00 | 2.22 | 0.821 | 0.000", "1.37 | 3.04 | 1.578 | 0.171", "1.67 | 3.71 | 2.482 | 0.642", "1.95 | 4.34 | (3.582) | 1.446", "2.22 | 4.93 | (4.894) | 2.651"]}, "host_crystal": {"primitive_cell_Å": ["-5.5178 0.0000 0.0000", "0.0000 -5.5178 0.0000", "2.7589 2.7589 3.9129"], "supercell_matrix": [[-2, 1, 0], [-1, -1, 1], [2, 1, 3]], "nearest_image_Å": 12.3, "means_over_directions_in_r²SCAN": {"optical_permittivity": 5.65, "static_permittivity": 335.0, "mean_longitudinal_optical_phonon_meV": 91}, "masses_of_one_band_and_valley_in_HSE06": {"electron": {"density_of_states": 1.0, "harmonic_mean": 0.59}, "hole": {"density_of_states": 3.2, "harmonic_mean": 1.2}}}, "notes_on_the_results": {"notes_with_values_in_HSE06_unless_they_name_another_method": ["Ni_Ti(-1) is never the lowest charge (a negative U), by at least 0.01 eV: 0 and -2 are equal at 0.88 eV from the valence band's edge.", "In HSE06 and HISS the carrier changes its orbital on the defect between the minima. The curves keep to one orbital, so barriers beyond that change are less sure.", "In the search for starts, HSE06's perfect cell of this host gained energy by distorting, and a defect's two charges may take unequal parts of that gain."]}, "run_times": ["HSE06 relaxation and search for lower electronic states in our DFT code, 3 runs (130 atoms): 37 to 60 s each on one H100.", "HSE06 in our DFT code: both charges' relaxations, the points of both curves, and the searches for lower electronic states (130 atoms): 254 s on one H100.", "HSE06 relaxation of the perfect supercell, and band edges in the primitive cell, in our DFT code (130 atoms): 22 s on one H100.", "HSE06 electron–phonon couplings with the band edges in our DFT code (130 atoms): 51 s on one H100.", "DD-r²SCAN in our DFT code: both charges' relaxations, the points of both curves, and the searches for lower electronic states (130 atoms): 316 s on one H100.", "DD-r²SCAN relaxation of the perfect supercell, and band edges in the primitive cell, in our DFT code (130 atoms): 32 s on one H100.", "HISS in our DFT code: both charges' relaxations, the points of both curves, and the searches for lower electronic states (130 atoms): 353 s on one H100.", "HISS relaxation of the perfect supercell, and band edges in the primitive cell, in our DFT code (130 atoms): 38 s on one H100.", "r²SCAN in our DFT code: both charges' relaxations, the points of both curves, and the searches for lower electronic states (130 atoms): 954 s on 32 vCPUs (Intel Xeon 6975P-C).", "r²SCAN relaxation of the perfect supercell, and band edges in the primitive cell, in our DFT code (130 atoms): 18 s on 32 vCPUs (Intel Xeon)."]}